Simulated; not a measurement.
{"film": "amorphous In–Si oxide (In:Si = 5:1)", "defect": "an oxygen vacancy", "series": "Oxygen vacancies in amorphous In–Si oxide (In:Si = 5:1), from site to site", "method": "Plane-wave PAW DFT in our DFT code, at the one k-point (¼, ¼, ¼) and at the film's own fixed lattice. r²SCAN found the structures, with the middle of a smooth cutoff at 330 eV in the searches and then at 540 eV. HSE06, DD-PBE0 and HISS are single points at those structures, at 510 eV. DD-PBE0 has 1/ε∞ = 0.274 of exact exchange, by the film's calculated ε∞, and HISS is a double range-separated hybrid. An even number of electrons was relaxed without spin, and then tested for a lower magnetic state in r²SCAN, but in the hybrids only at saddles with a narrow gap. \"HSE06, relaxed\" is no single point, but has each structure converged again in HSE06. At each charge DFT relaxed starting structures about the site, and for a full shell that stayed there a learned potential proposed more. The lowest form at the site was taken, which needn't be the lowest in the cell. Where hops were searched, it then settled, step by step, into any lower minimum that it reaches with its electrons kept, either over less than 0.2 eV or, if that minimum is no hop away, by a way no higher than its lowest hop. Values are for the settled form unless they say otherwise. A vacancy lies at that O site of the perfect film which is left over when all O are matched to those by the least movement, so it can move while trapped electrons stay on some of the same metals. An ionised one often settles at another site, and its main level then includes that move. Annealing, which wasn't done, would let an ionised one find lower sites and the glass close up further about it, and so raise its levels. Where no other start held two electrons, some moved metals or an O by 1 to 3 Å to make room for them, and how fast such a form arises is unknown. A formation energy has the Fermi level at the conduction edge, counts O from ½O₂ and H from ½H₂ at rest, and has Kumagai and Oba's correction for a charge's images. A level (q/q′) is the Fermi level at which those charges tie. Levels are counted from the same method's conduction edge in the perfect cell, with its atoms at rest, so a negative one is in the gap and a positive one in the band. That edge is at Γ, from a 2×2×2 mesh. Electrons that spread over more than a quarter of the atoms are the band's, and give no value. Atoms' shares and charges, lengths and harmonic wavenumbers are r²SCAN's. A free energy adds the ideal gas and three modes for each atom that comes or goes, and no other change in the film's vibrations or edges. To see whether the glass itself had relaxed, each full shell's form was undone, with any missing O put back in the best of up to 25 holes. A form one hop away wasn't, and may include such a gain. It's the end of one of the lowest few hops, and others may end lower. A metal counts as bonded to O and to H within 2.65 and 2.45 Å for In and 2.15 and 1.95 Å for Si. A bond to O is broken or made if it passes that by 0.15 Å on both sides. Coordinates are in Å from the O, the vacant site, the H or the middle of two H.", "film's_making": "The film is modelled by 6 cubic and periodic cells of 155 atoms, with no surface and no hydrogen of their own. They're fully oxidised (In at +3, Si at +4), so no cation dopes them, and they have no carriers. A learned potential cooled each from a melt, at 30 K/ps from 1,900 to 700 K, at no pressure. Its cations began mixed at random, and cells so small can't show whether they would separate. r²SCAN relaxed the cells to zero pressure, though a cube keeps a shear stress, mostly of 1 to 2 GPa, and aged them: it put a vacancy (neutral, and +2) or a proton at each O, or a hydride beside each metal atom, relaxed, undid that and relaxed again, and kept forms that were over 0.04 eV lower with no O–O or metal–metal bond. A wider search can still find lower ones. A sputtered or ALD film isn't made so, and its structure may differ.", "known_errors": "A random sample of defects was repeated, across some tens of amorphous oxides of In or Sn with various other cations. At the same structures, 34 r²SCAN levels differed in VASP by 0.03 eV, and 70 formation energies by 0.05 (root mean squares; 2 and 4% of the gap). From each method's conduction edge, 136 levels lay on average 0.53 eV higher in r²SCAN than in the RPA with G₀W₀'s edge, and 0.38 higher in HSE06 (20 and 14% of G₀W₀'s gap). DD-PBE0's and HISS's differed from the RPA's by 2 and 4% of it (root mean squares), though their gaps are 19 and 23% wider. None of those was a one-electron level, or that of a hydroxyl's own search. The following tests are of the same methods in amorphous In–Ga–Zn oxides, and not in this film. At 34 sites r²SCAN's search was repeated with twice the effort and another seed. Of their 60 forms, 49 kept their energy within 0.05 eV. Seven came out lower, by up to 0.4 eV (about 30% of r²SCAN's gap), and four higher, by up to 0.75. Forms in five compositions were relaxed again in cells eight times as large, in r²SCAN at the lower cutoff and with no new search. Some bare vacancies then gave their electrons to the band, and fell by 0.4 to 1.5 eV (30% of r²SCAN's gap or more), so the small cell can hold forms that a film wouldn't. They were all three neutral ones whose filled level lay within 0.3 eV of the conduction edge, three of 13 from there to 0.7, and seven of nine at +1 within 0.6, but none of 13 deeper forms. With electrons kept at the defect, 39 levels moved by 0.05 eV (root mean square; 4% of that gap), and 81 formation energies by 0.06, but 20 others, in which more than five atoms move over 0.5 Å, by 0.18 (15%). Where the ionised vacancy barely stays at its site, how far it settles depends on the search. ", "lab_check": "Nothing that this method gives for defects in this film has been checked against measurements. Against six measured amorphous oxides with Sn or Mg, HSE06's gaps were on average 31% too narrow, and HISS's and DD-PBE0's 12 and 15% off (root mean squares). What follows is of the same method in oxides of In, Ga and Zn alone. We found no measured thermodynamic level or formation energy of this defect in an amorphous film, so those and their trends with composition are unchecked. In crystalline ZnO, each method makes the vacancy deep, with no stable +1 charge, as is observed. Its filled level's depth there was 32% (1.0 eV) less than its absorption peak's energy in HSE06, which misses our bar of 0.8 eV, and 9 to 11% less in DD-PBE0 and HISS. With no bar set, 53 neutral vacancies' filled levels in amorphous InGaZnO₄ were compared with the mean optical depths of states in two sorts of transistor, which were put down to vacancies only by comparison with DFT. On average HSE06's were 17 and 31% too shallow, DD-PBE0's 36 and 13% too deep, and HISS's within 15%. HSE06's gap of amorphous InGaZnO₄ is 21% under measured ones, and DD-PBE0's and HISS's are 8 to 9% over.", "cell": {"atoms": "In50 Si10 O95", "side_Å": 12.62, "film's_density_g/cm³": 6.14}, "site": "cell 6, site 98 (In3), an O that was chosen at random, apart from its cell's others", "that_O_in_the_perfect_film": {"its_metals_(and_how_many_O_each_has)": "In at 2.06 Å (6 O), In at 2.07 Å (6 O), In at 2.09 Å (6 O)", "Bader_charge_e": -1.26, "electron's_potential_energy_over_the_mean_at_O_eV": 0.46, "atoms_within_3.5_Å_xyz": "O 0.00 0.00 0.00; In 0.47 -1.99 -0.21; In 1.36 1.54 -0.23; In -0.98 0.55 1.76; O -0.52 2.49 0.59; O -1.25 -1.88 1.56; In -2.41 -0.45 -1.25; O 0.60 1.08 -2.53; O -1.03 -1.74 -1.96; O -2.77 0.56 0.53; O 1.49 -1.89 1.61; O 0.73 1.08 2.87; O 1.55 -2.16 -2.09; O 3.06 0.72 -1.36"}, "cell's_gap_eV": {"r²SCAN": 1.28, "HSE06": 2.3, "DD-PBE0": 3.24, "HISS": 3.28, "HSE06, relaxed": 2.37}, "calculated_static_permittivity_in_the_correction": 13.7, "charges": [{"charge": "+2", "starting_structures": "27, of which 1 went to another place or bonding", "film's_change": {"furthest_move": "O by 0.99 Å", "move_over_0.5_Å": "12 O and 6 In", "bonds_broken": "14 In–O", "bonds_made": "12 In–O"}, "atoms_within_3.5_Å_xyz": "In -1.12 0.55 1.71; O 0.16 1.23 -1.74; In 1.37 1.79 0.11; O 0.94 0.60 2.07; O -1.20 -1.74 1.35; In -1.83 0.02 -1.79; In 0.76 -2.42 -0.42; O -2.52 0.56 0.13; O -0.79 -1.77 -1.75; O -0.52 2.48 0.80; O 1.50 -2.02 1.45; O 2.79 0.55 -0.85", "formation_energy_eV": {"r²SCAN": 2.58, "HSE06": 2.69, "DD-PBE0": 3.53, "HISS": 3.81}, "of_which_the_images'_correction_in_r²SCAN_eV": 0.34, "a_lower_form_one_hop_away": {"hop": "the vacancy moves", "barrier_in_r²SCAN_eV": 0.42, "formation_energy_eV": {"r²SCAN": 1.94, "HSE06": 1.92, "DD-PBE0": 2.73, "HISS": 2.83}}}, {"charge": "+1", "starting_structures": "5, of which 5 gave electrons to the conduction band", "no_form": "r²SCAN found none here, and the hybrids weren't tried."}, {"charge": "0", "starting_structures": "33, of which 8 gave electrons to the conduction band", "trapped_electrons": {"of_the_highest_filled_level": "In with 5 O has 15% (and gains 0.50 e), In with 5 O has 10% (and gains 0.30 e), In with 5 O has 9% (and gains 0.27 e)", "closest_of_those_metals": "In–In at 3.08 Å, against 3.23 in the perfect film"}, "film's_change": {"furthest_move": "O by 0.50 Å", "bonds_broken": "2 In–O", "bonds_made": "1 In–O"}, "atoms_within_3.5_Å_xyz": "In 0.41 -1.75 -0.22; In 1.41 1.43 -0.08; In -0.90 0.56 1.78; O -0.53 2.41 0.58; O 0.45 1.05 -2.39; O -1.21 -1.82 1.50; O -1.10 -1.59 -1.83; O 1.49 -1.79 1.57; O -2.72 0.54 0.52; In -2.73 -0.50 -1.27; O 0.79 1.21 2.95; O 1.48 -2.09 -2.07; O 3.04 0.75 -1.38", "trapped_electrons'_Kohn–Sham_level_eV": {"r²SCAN": -0.22, "HSE06": -0.59, "DD-PBE0": -1.36, "HISS": -0.92, "HSE06, relaxed": -0.84}, "formation_energy_eV": {"r²SCAN": 3.28, "HSE06": 3.16, "DD-PBE0": 3.26, "HISS": 3.79, "HSE06, relaxed": 3.13}}], "level_(+2/0)_from_the_conduction_edge_eV": {"r²SCAN": 0.35, "HSE06": 0.23, "DD-PBE0": -0.14, "HISS": -0.01}, "stable_charge_at_the_conduction_edge,_before_any_hop": {"r²SCAN": "+2", "HSE06": "+2", "DD-PBE0": "0", "HISS": "0"}, "those_methods_agree_on_it": false, "notes": ["At charge +2, relaxing in HSE06 led to another structure, with a move of 0.6 Å, so that has no value.", "At charge +2, the film doesn't go back once the defect is undone, but in r²SCAN stays 0.38 eV over where it began.", "At charge 0, in r²SCAN, the highest filled level lies over the conduction edge or within 0.3 eV of it, so in a larger cell the band may take its electrons.", "At charge 0, r²SCAN's search found a way under 0.2 eV high on which it gives electrons to the conduction band.", "In DD-PBE0 and HISS, the other charge is the stable one after that hop."], "note_on_the_runs": "A run of rough relaxations has up to four, with the time of all and the steps of the longest.", "run_times": ["rough r²SCAN relaxations of a search, in our DFT code, 38 runs (154 to 155 atoms): 65 to 1,415 s each on 4 vCPUs (AMD EPYC, Intel Xeon).", "relaxations with a learned potential, and not DFT, 2 runs (154 atoms): 6 to 7 s each on one shared H100.", "r²SCAN relaxation and single point, in our DFT code, 5 runs (154 to 155 atoms): 150 to 425 s each on 8 vCPUs (AMD EPYC, Intel Xeon).", "single points in HSE06, DD-PBE0, HISS, with the search for lower states, in our DFT code, 3 runs (154 to 155 atoms): 49 to 50 s each on one H100.", "HSE06 relaxation and single point, in our DFT code, 3 runs (154 to 155 atoms): 22 to 33 s each on one H100.", "the molecule O₂ in each method, in our DFT code (2 atoms): 195 s on 8 vCPUs (AMD EPYC).", "r²SCAN force constants by finite differences, in our DFT code (155 atoms): 310 s on 8 vCPUs (Intel Xeon).", "single points in r²SCAN, HSE06, DD-PBE0, HISS, with the search for lower states, in our DFT code (155 atoms): 106 s on one H100.", "single points in HSE06, with the search for lower states, in our DFT code (155 atoms): 36 s on one H100."]}